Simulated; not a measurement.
{"formula": "NaTlAg2Te2", "space_group": "P-3m1", "property": "orbital make-up of the electronic states", "method": {"name": "r²SCAN+rVV10, with Löwdin's projections of the states", "program": "our DFT code", "known_error": "In our tests on 61 crystals, our DFT code and VASP agreed within 0.05 eV on a centre and 1 point on a share nine times in ten, but another choice of orbitals often changes a share by 10 to 60% of itself, and typically moves a centre by 0.1 eV, or by 0.3 for an early metal's d and 0.7 for a metal's p."}, "notes": ["Our DFT code projects the states on free atoms' orbitals, made orthogonal by Löwdin's method, and our own script averages over energy, so counts and shares are approximate.", "A shell's centre is the mean energy of the middle 80% of its filled states, over all its element's atoms, and its marks are the means around their 10% and 90% points. Its count includes its share of the bonds, so a formally empty shell has one too.", "Energies are from the valence-band top, and states are counted down to −12 eV, or −17 for Tl 6s, Tl 6p, Te 5s and Te 5p. A shell may have gaps between its marks, so its centre is a mean and needn't be a level. Weight in a distant band can pull a mark far out, and the centre too.", "The shares of the highest filled and the lowest empty state are means over any states that are degenerate with them. Those within 0.3 eV can differ, since a flatter band nearby can outweigh that state.", "The rest of the states lies in shells that aren't named, such as most elements' outer s, or in no orbital, as between the atoms. Most metals' empty p shells aren't projected on, so their neighbours' counts and shares take in part of that weight.", "These states are calculated without spin–orbit coupling, which would split Te 5p and Tl 6p, and could mix or swap the make-up of the band edges.", "The remaining notes are on the crystal's structure and ground state.", "The ground state's two gaps alone don't show whether spin–orbit coupling has inverted the bands.", "r²SCAN+rVV10 puts Cu's and Ag's filled d levels too high, so such a compound's gap is typically 0.6 to 1.1 eV too narrow, and can close.", "With spin–orbit coupling a gap in r²SCAN+rVV10 is usually too narrow, unless the bands are inverted, so it needn't be nearer the real one than the gap without."], "values": {"filled_shells": {"Tl 6s": {"electrons_per_atom": 2.0, "centre_eV": -5.04, "lower_mark_eV": -6.3, "upper_mark_eV": -1.4}, "Tl 6p": {"electrons_per_atom": 1.2, "centre_eV": null, "lower_mark_eV": null, "upper_mark_eV": -1.2}, "Ag 4d": {"electrons_per_atom": 9.9, "centre_eV": -4.29, "lower_mark_eV": -5.0, "upper_mark_eV": -3.0}, "Te 5s": {"electrons_per_atom": 1.8, "centre_eV": -11.12, "lower_mark_eV": -11.6, "upper_mark_eV": -8.0}, "Te 5p": {"electrons_per_atom": 4.8, "centre_eV": -2.4, "lower_mark_eV": -5.2, "upper_mark_eV": -0.7}}, "shares_within_0.3_eV_of_the_valence_band_top_percent": {"Te 5p": 74, "Ag 4d": 17, "Tl 6s": 4, "Tl 6p": 1, "the rest": 4}, "shares_within_0.3_eV_of_the_conduction_band_bottom_percent": {"Tl 6p": 27, "Te 5s": 23, "Te 5p": 11, "Ag 4d": 1, "the rest": 38}, "shares_of_the_highest_filled_state_percent": {"Te 5p": 75, "Ag 4d": 22, "Tl 6p": 1, "the rest": 2}, "shares_of_the_lowest_empty_state_percent": {"Tl 6p": 33, "Te 5s": 30, "the rest": 36}}, "structure": {"cell": {"a": 4.767, "c": 8.337}, "sites": [["Na", "1a", 0, 0, 0], ["Tl", "1b", 0, 0, 0.5], ["Ag", "2d", "1/3", "2/3", 0.2318], ["Te", "2d", "1/3", "2/3", 0.7703]], "relaxed_in": "r²SCAN+rVV10", "starting_structure": "a calculated one from the Alexandria database"}, "ground_state": {"method": "r²SCAN+rVV10", "program": "our DFT code", "energy_above_hull_meV_per_atom": 32, "magnetic_order": "none"}, "notes_on_the_results": {"notes": ["Part of Tl 6p lies far down, among the s bands, which pull its lower mark down to −10.5 eV, and can pull its centre too, which comes out at −3.56 eV, so neither is given as a value."]}, "run_times": {"this_property": ["Our DFT code, r²SCAN+rVV10 single point with density of states (6 atoms, 196 k-points, 1,372-point k-mesh for the density of states): 12 s on 16 vCPUs (Intel Xeon)."]}}